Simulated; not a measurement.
{"formula": "Y3Mg3PtAl2", "space_group": "P-62m", "property": "optical response and colour of a metal", "method": {"name": "r²SCAN", "program": "dft", "known_error": "In our tests on 21 metals, its reflectance near 633 nm missed the measured one by 4 percentage points in the median, but by 19 to 28 in copper, TiN and AuAl₂, and in an earlier test by 38 in VN."}, "notes": ["The spectrum is that of independent particles, without local fields or spin–orbit coupling. The free electrons' damping isn't calculated, but taken as 0.1 eV. The transitions between bands are smeared by 0.1 eV, and their lifetimes, which would smooth peaks and dips, are left out.", "A reflectance is a flat surface's at normal incidence, and the colour is that of its mirror reflection in daylight. They and ε are means over polarisations. The film is free-standing and has that mean ε, and the sunlight is AM1.5G. The sphere is far smaller than the wavelength, and a value for a range is a mean over photon energy.", "The lowest plasmon is taken as the first energy at which ε₁ rises through zero with an ε₂ under 2, or under 5 if that zero is sharp. The strongest peak of energy loss can lie far higher. Over 8 eV ε₁ often grazes zero, so the plasmon can be many eV wide, and another zero could have counted. Its energy hasn't been tested against measurement."], "structure": {"cell": {"a": 7.388, "c": 4.367}, "sites": [["Y", "3f", 0.4062, 0, 0], ["Mg", "3g", 0.7645, 0, 0.5], ["Pt", "1a", 0, 0, 0], ["Al", "2d", "1/3", "2/3", 0.5]], "relaxed_in": "r²SCAN", "starting_structure": "a calculated one from the Open Quantum Materials Database"}, "values": {"unscreened_plasma_energy_of_free_electrons_eV": 3.23, "least_unscreened_plasma_energy_over_polarisations_eV": 2.55, "polarisation_of_plasmon_and_onset": "along c", "lowest_plasmon_eV": 12.09, "interband_onset_eV": null, "reflectance_percent": {"450 nm": 48, "550 nm": 65, "633 nm": 62, "650 nm": 62}, "permittivity_at_633_nm": {"ε1": -7.6, "ε2": 19}, "interband_ε2": {"0.5 eV": 62, "0.75 eV": 43, "1 eV": 31, "1.25 eV": 24, "1.5 eV": 26, "2 eV": 18, "3 eV": 7.8, "5 eV": 7.8}, "plasmonic_quality_−ε1/ε2_at_633_nm": 0.4, "colour_CIELAB": {"L*": 83, "a*": -6, "b*": 12, "C*": 14}, "sunlight_absorbed_by_an_opaque_piece_percent": 40, "daylight_through_a_10_nm_film_percent": 28, "width_of_hyperbolic_range_eV": 0.0, "absorption_of_a_small_sphere_in_water_um2_per_um3": {"400 to 700 nm": 24, "700 to 1350 nm": 5.5}, "mean_interband_ε2_from_800_to_2500_nm": 36}, "ground_state": {"method": "r²SCAN", "program": "dft", "energy_above_hull_meV_per_atom": 10, "magnetic_order": "none"}, "notes_on_the_results": {"notes": ["The free electrons' plasma energy is 3.23 eV (2.5 across c and 4.3 along c). The plasmon is given for light polarised along c, where the crystal conducts best. That polarisation's ε₁ first rises through zero at 1.59 eV, but with an ε₂ of 16 that is too damped to count as a plasmon. The lowest zero that is sharp, or has little loss, is the plasmon at 12.09 eV.", "Up to 8 eV, the mean ε₂ of the transitions between bands has a local peak of 8.0 at 4.7 eV. For light polarised along c, the ε₂ of the transitions between bands is already over 1 at 0.3 eV, the lowest energy that is looked at, so no onset is given. A clear window, in which it stays under 1 just above the plasmon, is looked for only where the plasmon lies under 5 eV.", "At 633 nm, depending on the polarisation, it reflects 64% across c and 58% along c, a contrast of 6 points.", "Between 0.5 and 5 eV, a small sphere of it in water absorbs with its most prominent peak at 4.08 eV, where its cross-section for each volume is 62 μm² per μm³ and ε is −1.1 + 4.9i for the polarisation that absorbs most. The sphere's plasmon needs ε₁ near −3.5 and a small ε₂.", "From 2.87 eV to 3.96 eV, ε₁ is negative for one polarisation and positive for another, and that is the widest of several such stretches. But to count as hyperbolic it has to be larger in size than ε₂ in both, and no such range is 0.05 eV wide. Within that stretch it comes nearest at 3.60 eV, where ε is −2.3 + 6.4i across c and 2.5 + 8.4i along c."]}, "run_times": {"this_property": ["r²SCAN single point with independent-particle optics (9 atoms, 360 k-points, 124 bands, k·p interpolation between the k-points): 70 s on 4 vCPUs (AMD EPYC)."]}}